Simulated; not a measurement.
{"formula": "Ti4MoAu3", "space_group": "P4/mmm", "property": "optical response and colour of a metal", "method": {"name": "r²SCAN", "program": "dft", "known_error": "In our tests on 21 metals, its reflectance near 633 nm missed the measured one by 4 percentage points in the median, but by 19 to 28 in copper, TiN and AuAl₂, and in an earlier test by 38 in VN."}, "notes": ["The spectrum is that of independent particles, without local fields or spin–orbit coupling. The free electrons' damping isn't calculated, but taken as 0.1 eV. The transitions between bands are smeared by 0.1 eV, and their lifetimes, which would smooth peaks and dips, are left out.", "A reflectance is a flat surface's at normal incidence, and the colour is that of its mirror reflection in daylight. They and ε are means over polarisations. The film is free-standing and has that mean ε, and the sunlight is AM1.5G. The sphere is far smaller than the wavelength, and a value for a range is a mean over photon energy.", "r²SCAN puts the filled d bands of Au too high, so any transitions from them begin too low, in a true metal by some tenths of an eV. These are the figures of the magnetic order that is given, and can change much with that order. The plasma energy and colour can be far off if the moments are false.", "The lowest plasmon is taken as the first energy at which ε₁ rises through zero with an ε₂ under 2, or under 5 if that zero is sharp. The strongest peak of energy loss can lie far higher. Over 8 eV ε₁ often grazes zero, so the plasmon can be many eV wide, and another zero could have counted. Its energy hasn't been tested against measurement.", "The remaining notes are on the crystal's structure and ground state.", "r²SCAN can give a metal moments that are too large, or that the real one lacks, and can choose the wrong order."], "values": {"unscreened_plasma_energy_of_free_electrons_eV": 3.95, "least_unscreened_plasma_energy_over_polarisations_eV": 2.89, "polarisation_of_plasmon_and_onset": "across c", "lowest_plasmon_eV": 11.71, "interband_onset_eV": null, "reflectance_percent": {"450 nm": 49, "550 nm": 56, "633 nm": 52, "650 nm": 52}, "permittivity_at_633_nm": {"ε1": 2.9, "ε2": 21}, "interband_ε2": {"0.5 eV": 81, "0.75 eV": 41, "1 eV": 29, "1.25 eV": 24, "1.5 eV": 21, "2 eV": 21, "3 eV": 12, "5 eV": 11}, "colour_CIELAB": {"L*": 79, "a*": -3, "b*": 5, "C*": 6}, "sunlight_absorbed_by_an_opaque_piece_percent": 42, "daylight_through_a_10_nm_film_percent": 22, "width_of_hyperbolic_range_eV": 0.0, "absorption_of_a_small_sphere_in_water_um2_per_um3": {"400 to 700 nm": 16, "700 to 1350 nm": 6.0}, "mean_interband_ε2_from_800_to_2500_nm": 35}, "structure": {"cell": {"a": 3.175, "c": 13.338}, "sites": [["Ti", "2g", 0, 0, 0.1108], ["Ti", "2g", 0, 0, 0.3702], ["Mo", "1c", 0.5, 0.5, 0], ["Au", "1d", 0.5, 0.5, 0.5], ["Au", "2h", 0.5, 0.5, 0.237]], "relaxed_in": "r²SCAN", "starting_structure": "a calculated one from the Alexandria database"}, "ground_state": {"method": "r²SCAN", "program": "dft", "energy_above_hull_meV_per_atom": 53, "magnetic_order": "ferromagnetic"}, "notes_on_the_results": {"notes": ["The free electrons' plasma energy is 3.95 eV (4.4 across c and 2.9 along c). The plasmon is given for light polarised across c, where the crystal conducts best. That polarisation's ε₁ first rises through zero at 1.72 eV, but with an ε₂ of 21 that is too damped to count as a plasmon. The lowest zero that is sharp, or has little loss, is the plasmon at 11.71 eV.", "For light polarised across c, the ε₂ of the transitions between bands is already over 1 at 0.3 eV, the lowest energy that is looked at, so no onset is given. A clear window, in which it stays under 1 just above the plasmon, is looked for only where the plasmon lies under 5 eV.", "The absorption of a small sphere of it in water has no strong, clear peak between 0.5 and 5 eV, but rises to 45 μm² per μm³ by 5 eV. The sphere's plasmon needs ε₁ near −3.5 and a small ε₂.", "From 3.74 eV to 4.62 eV, ε₁ is negative for one polarisation and positive for another, and that is the widest of several such stretches. But to count as hyperbolic it has to be larger in size than ε₂ in both, and no such range is 0.05 eV wide. Within that stretch it comes nearest at 4.24 eV, where ε is 0.28 + 11i across c and −2.8 + 12i along c."]}, "run_times": {"this_property": ["r²SCAN single point with independent-particle optics (8 atoms, 676 k-points, 338-point k-mesh for the optics, 129 bands, k·p interpolation between the k-points, spin-polarised): 2.3 min on 4 vCPUs (Intel Xeon)."]}}